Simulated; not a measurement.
{"formula": "La5In3Br", "space_group": "P6_3/mcm", "property": "magnetic ground state among collinear orders", "method": {"name": "r²SCAN", "program": "dft", "known_error": "On metals with no moment on V to Ni or in an f shell in our tests, it told rightly whether a magnet has a net moment or is an antiferromagnet in 4 of 7, gave moments to 7 of 18 that have no magnetic order, and made weak magnets' moments several times too large. Its competing phases and elements may have used one too. Put on one zero, their energies agreed within 0.13 meV per atom in nine of ten, but about one magnetic run in fifty ended in another state."}, "notes": ["The moments are spins alone, and a site's is that within a sphere whose radius is about 0.4 of its atom's shortest bond.", "A label such as La1 counts that element's sites, in the structure's order."], "caution": "Some of these results are doubtful; see the notes after them.", "structure": {"cell": {"a": 9.797, "c": 7.008}, "sites": [["La", "4d", "1/3", "2/3", 0], ["La", "6g", 0.2671, 0, 0.25], ["In", "6g", 0.6106, 0, 0.25], ["Br", "2b", 0, 0, 0]], "relaxed_in": "r²SCAN", "starting_structure": "a measured one from the Crystallography Open Database"}, "values": {"magnetic_order": "antiferromagnetic", "kind_of_order_is_decided_in_this_method": true, "net_moment_μB_per_formula_unit": 0.0, "site_moments_μB": {"La1": [0.19, -0.19]}, "list_of_orders": [{"order": "the ground state's order (spins opposed in all of the La1–La1 pairs at 5.64 Å)", "energy_meV_per_magnetic_atom": -11.6}, {"order": "no moments", "energy_meV_per_magnetic_atom": 0}]}, "ground_state": {"method": "r²SCAN", "program": "dft", "energy_above_hull_meV_per_atom": 0}, "notes_on_the_results": {"notes": ["By their coarse meshes of k-points, the list's energies can be several meV off.", "Spins are parallel out to 3.50 Å, and opposed in all of the La1–La1 pairs at 5.66 Å and in all at 6.65 Å. The spins form alternating (100) layers, 2.8 to 5.7 Å apart. DFT often gives a metal weak moments that the real one lacks, so this one's may not be real.", "This is the lowest state found from 14 collinear starts. The list's distances and energies, per magnetic atom, are from rougher runs with fewer k-points, on the structure relaxed from parallel spins. With the two compared states relaxed and with the full k-points, this state lies 9.6 meV per magnetic atom below the state without moments. The atoms that count as magnetic here are 2/5 of the La."]}}